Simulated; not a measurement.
{"reaction": "Si(NMe2)3(OiPr) → Si(NMe2)3(OH) + propene", "what": "Loss of an alkene from OiPr in tris(dimethylamino)(isopropoxy)silane, in the gas", "ligands": {"NMe2": "dimethylamido", "OiPr": "isopropoxo", "OH": "hydroxo"}, "about": "Each species is calculated as one uncharged molecule in vacuum, in its lowest form found, whatever its form in a real solid, liquid or vapour. Molecules are chosen to fill series, and some have never been made.", "series": ["Loss of an alkene from OiPr in M(NMe2)3(OiPr), in the gas", "Loss of an alkene from X in Si(NMe2)3X, in the gas", "Loss of an alkene from OiPr in Si(OiPr)Z3, in the gas"], "method": {"program": "The DFT code, in Gaussian basis sets, with all electrons and scalar relativity (X2C).", "structures": "Shapes, conformers and spins were searched with the learned potential OrbMol-v2. The lowest few of each spin were then relaxed in PBE0-D3(BJ), which also gave the harmonic vibrations. That used x2c-TZVPPall on C and H, and the energies' basis on other atoms.", "energies": "Single points on those structures, each with a search for lower electronic states, in x2c-TZVPPall (quadruple zeta from K on) with added diffuse functions, and with no counterpoise correction. Open shells are unrestricted, and so is a singlet where that lowers it. Each species has the spin that is lowest in ωB97M-V, which is the main method. ωB97M(2) is a double hybrid.", "CCSD(T)": "On restricted Hartree–Fock orbitals, in x2c-TZVPPall, plus MP2's change on going to x2c-QZVPPall with added diffuse functions. Hf to Hg instead have cc-pwCVTZ-PP and cc-pwCVQZ-PP, with core potentials. The valence is correlated, with any shells just under it, and the rest is frozen. It isn't extrapolated to a complete basis.", "thermal_terms": "An ideal gas at 1 bar, of rigid rotors with PBE0-D3(BJ)'s unscaled harmonic vibrations. The entropy of modes under about 100 cm⁻¹ is damped by Grimme's formula. Only one conformer counts, so entropies and free energies of floppy molecules are rough. All the methods share these terms, and the spin–orbit shift.", "charges_and_bond_orders": "Intrinsic charges and spin populations come from the DFT code's own form of intrinsic atomic orbitals, and bond orders are Wiberg–Mayer indices in similar orbitals.", "spin_orbit_coupling": "Only degenerate radicals' first-order lowering is counted, from their PBE0 orbitals, or for a free atom from the DFT code's built-in PBE atom."}, "check_against_measurements": "This kind of step is unchecked, as the check had no such case. On 16 measured enthalpies of reductive elimination (of H2, CH4, SiH4 or a halogen, mostly from groups 13 and 14), ωB97M-V is off by a mean of 11 kJ/mol (3.7%), and passes the marks that were set beforehand.", "check_of_the_search": "Of 139 random reactions that were searched again, with 2.5 times the effort and other random starts, 0 of 263 species and 2 of 32 saddles came out over 4 kJ/mol lower. The largest fall in a barrier was 41 kJ/mol (13%). The reaction enthalpies moved by a mean of 0.1 kJ/mol (0.04%). That leaves out 1 whose repeat hadn't ended.", "products_less_reactants": {"enthalpy_at_298_K_kJ_per_mol": {"ωB97M-V": 67.5, "PBE0-D3(BJ)": 73.5, "r²SCAN-D4": 68.6, "ωB97M(2)": 68.0, "CCSD(T)": 63.4}, "agreement": "The 5 values agree on its sign. They span 10 kJ/mol, or 15% of ωB97M-V's.", "its_parts_kJ_per_mol": {"ωB97M-V electronic energy": 78.4, "spin–orbit shift": 0.0, "PBE0-D3(BJ) zero-point energy": -13.8, "heating to 298 K": 2.9}, "PBE0-D3(BJ)_entropy_at_298_K_J_per_mol_K": 194, "ωB97M-V_Gibbs_energy_at_1_bar_kJ_per_mol": {"298 K": 10, "500 K": -31, "700 K": -72}, "D3(BJ)_dispersion's_part_of_PBE0's_value_kJ_per_mol": 19.2}, "barrier": {"path": "One step, in the reactant's spin, in which a hydrogen moves from the alkyl group's second carbon to the ligand's donor atom, whose bond to that group breaks. No other mechanism was searched, and one may be faster.", "search": "It's the lowest found in 48 tries with the learned potential OrbMol-v2, refined in PBE0-D3(BJ). Only the potential's own saddle, which lies close by, was followed downhill to both sides.", "check_against_measurements": "This kind of step is unchecked, as the check had no such case. A check on 9 measured activation energies (of β-hydride elimination from alkyls of B, Al and Ga, and of the decay of SiH4, Si2H6 and GeH4) missed its marks, as only 5 gave a saddle in PBE0. With ωB97M-V added for such saddles, 9 of the same cases give one, and ωB97M-V is off by a mean of 10 kJ/mol (6.3%), and most on Si2H6, whose saddle lies under its products. Its changes between like molecules are 83% off, and too few are clear for a verdict.", "from_the_separate_reactants_to_the_saddle_without_tunnelling": {"enthalpy_at_298_K_kJ_per_mol": {"ωB97M-V": 258.2, "PBE0-D3(BJ)": 251.9, "r²SCAN-D4": 235.7, "ωB97M(2)": 260.4, "CCSD(T)": 264.4}, "agreement": "The 5 values agree on its sign. They span 29 kJ/mol, or 11% of ωB97M-V's.", "its_parts_kJ_per_mol": {"ωB97M-V electronic energy": 279.1, "spin–orbit shift": 0.0, "PBE0-D3(BJ) zero-point energy": -21.7, "heating to 298 K": 0.8}, "PBE0-D3(BJ)_entropy_at_298_K_J_per_mol_K": 8, "ωB97M-V_Gibbs_energy_at_1_bar_kJ_per_mol": {"298 K": 256, "500 K": 255, "700 K": 253}, "D3(BJ)_dispersion's_part_of_PBE0's_value_kJ_per_mol": -0.2}, "saddle_in_PBE0-D3(BJ)": {"imaginary_wavenumber_cm⁻¹": 1593, "breaking": [{"bond": "C–H", "length_Å": 1.284, "order": 0.48}, {"bond": "O–C", "length_Å": 2.068, "order": 0.33}], "forming": [{"bond": "O–H", "length_Å": 1.379, "order": 0.28}], "moving_hydrogen's_intrinsic_charge_e": 0.34, "centre's_intrinsic_charge_e": 1.55, "atoms_Å": "Si 0.000 0.000 0.000; C -1.586 2.268 0.161; N -1.443 0.858 0.405; C -2.337 0.385 1.430; H -2.609 2.512 -0.158; H -1.380 2.871 1.060; H -0.905 2.592 -0.626; H -2.188 -0.681 1.600; H -3.384 0.543 1.142; H -2.182 0.904 2.389; C -1.403 -2.309 -0.537; N -0.336 -1.676 0.188; C 0.335 -2.547 1.111; H -1.039 -3.155 -1.136; H -2.184 -2.699 0.133; H -1.882 -1.602 -1.217; H 0.757 -3.424 0.601; H -0.346 -2.924 1.890; H 1.150 -2.014 1.600; C 1.623 0.136 -2.198; N 0.345 0.484 -1.629; C -0.672 0.650 -2.634; H 1.576 -0.788 -2.794; H 1.989 0.930 -2.864; H 2.361 -0.016 -1.410; H -0.430 1.484 -3.306; H -0.785 -0.247 -3.263; H -1.636 0.857 -2.171; C 2.536 1.853 2.428; C 2.666 1.901 1.030; C 2.046 2.945 0.195; O 1.319 0.338 0.888; H 1.685 0.963 2.061; H 3.305 1.348 3.000; H 2.029 2.679 2.915; H 3.408 1.271 0.554; H 1.724 2.556 -0.770; H 2.809 3.715 0.023; H 1.203 3.412 0.704"}}, "rates": {"method": "Transition-state theory for this one path, with no tunnelling or recrossing. It's capped where the step or its reverse would outrun the collisions of hard spheres 5 Å across. It's the forward rate alone, in the high-pressure limit, so a small molecule at a reactor's pressure can be far slower, and a surface far faster. The rates aren't checked against measurements, and an error of 10 kJ/mol changes one 8-fold at 300 °C. The methods share their entropies, whose error can be tenfold too, and isn't in the spread.", "200 °C": {"log10_of_the_rate_per_s": {"ωB97M-V": -15.1, "PBE0-D3(BJ)": -14.4, "r²SCAN-D4": -12.6, "ωB97M(2)": -15.4, "CCSD(T)": -15.8}, "spread_across_methods_in_powers_of_ten": 3.2, "in_ωB97M-V": {"set_by": "the saddle", "ΔH_kJ_per_mol": 259, "log10_of_the_prefactor_of_exp(−ΔH/RT)_per_s": 13.5}}, "300 °C": {"log10_of_the_rate_per_s": {"ωB97M-V": -10.1, "PBE0-D3(BJ)": -9.5, "r²SCAN-D4": -8.0, "ωB97M(2)": -10.3, "CCSD(T)": -10.6}, "spread_across_methods_in_powers_of_ten": 2.6, "in_ωB97M-V": {"set_by": "the saddle", "ΔH_kJ_per_mol": 259, "log10_of_the_prefactor_of_exp(−ΔH/RT)_per_s": 13.6}}, "400 °C": {"log10_of_the_rate_per_s": {"ωB97M-V": -6.5, "PBE0-D3(BJ)": -6.0, "r²SCAN-D4": -4.8, "ωB97M(2)": -6.7, "CCSD(T)": -7.0}, "spread_across_methods_in_powers_of_ten": 2.2, "in_ωB97M-V": {"set_by": "the saddle", "ΔH_kJ_per_mol": 259, "log10_of_the_prefactor_of_exp(−ΔH/RT)_per_s": 13.6}}}, "species": [{"species": "Si(NMe2)3(OiPr)", "name": "tris(dimethylamino)(isopropoxy)silane", "formula": "C9H25N3OSi", "spin": "singlet", "starts_relaxed": {"by the learned potential": 40, "by DFT, until clearly higher": 2}, "in_PBE0-D3(BJ)": {"bonds_to_the_centre": [{"ligand": "NMe2", "count": 3, "distances_Å": {"Si–N": 1.718}, "bond_order": 0.81, "relaxed_force_constant_N_per_m": 419, "ligand's_intrinsic_charge_e": -0.37}, {"ligand": "OiPr", "count": 1, "distances_Å": {"Si–O": 1.646}, "bond_order": 0.74, "relaxed_force_constant_N_per_m": 441, "ligand's_intrinsic_charge_e": -0.46}], "angles_degrees": {"N–Si–N": [105, 111, 115], "N–Si–O": [103, 108, 115]}, "centre's_charge_e": {"intrinsic": 1.56, "Bader": 3.18}, "dipole_moment_D": 0.94, "highest_filled_level_eV": -5.91, "orbital_gap_eV": 5.66, "zero_point_energy_kJ_per_mol": 915.1, "entropy_at_298_K_J_per_mol_K": 595, "strongest_harmonic_infrared_bands_[cm⁻¹,km/mol]": [[1027, 398], [1060, 150], [2968, 190], [2976, 334], [3014, 315]], "atoms_Å": "Si 0.000 0.000 0.000; C -2.287 1.480 -0.475; N -1.625 0.467 0.305; C -2.337 0.131 1.511; H -3.297 1.159 -0.760; H -2.391 2.427 0.076; H -1.728 1.684 -1.387; H -1.810 -0.647 2.063; H -3.345 -0.240 1.285; H -2.454 0.999 2.177; C -0.963 -2.607 0.254; N 0.094 -1.650 0.451; C 1.373 -2.269 0.702; H -0.733 -3.306 -0.564; H -1.126 -3.211 1.157; H -1.897 -2.102 0.011; H 1.673 -2.934 -0.120; H 1.345 -2.873 1.618; H 2.146 -1.511 0.820; C 1.076 1.526 -2.077; N 0.432 0.322 -1.622; C -0.094 -0.493 -2.685; H 1.905 1.290 -2.756; H 0.385 2.184 -2.626; H 1.479 2.079 -1.231; H -0.880 0.022 -3.258; H 0.696 -0.773 -3.393; H -0.523 -1.414 -2.288; C 0.398 2.540 2.364; C 1.000 1.156 2.222; C 2.364 1.059 2.871; O 1.139 0.833 0.849; H 1.051 3.280 1.896; H -0.576 2.587 1.876; H 0.273 2.805 3.416; H 0.334 0.428 2.705; H 2.769 0.051 2.769; H 2.307 1.303 3.933; H 3.055 1.756 2.391"}}, {"species": "Si(NMe2)3(OH)", "name": "tris(dimethylamino)(hydroxy)silane", "formula": "C6H19N3OSi", "spin": "singlet", "starts_relaxed": {"by the learned potential": 32, "by DFT, until clearly higher": 2}, "in_PBE0-D3(BJ)": {"bonds_to_the_centre": [{"ligand": "NMe2", "count": 3, "distances_Å": {"Si–N": 1.712}, "bond_order": 0.82, "relaxed_force_constant_N_per_m": 428, "ligand's_intrinsic_charge_e": -0.37}, {"ligand": "OH", "count": 1, "distances_Å": {"Si–O": 1.655}, "bond_order": 0.75, "relaxed_force_constant_N_per_m": 435, "ligand's_intrinsic_charge_e": -0.47}], "angles_degrees": {"N–Si–N": [106, 112, 114], "N–Si–O": [103, 109, 114]}, "centre's_charge_e": {"intrinsic": 1.57, "Bader": 3.18}, "dipole_moment_D": 1.22, "highest_filled_level_eV": -5.99, "orbital_gap_eV": 5.7, "zero_point_energy_kJ_per_mol": 692.0, "entropy_at_298_K_J_per_mol_K": 524, "strongest_harmonic_infrared_bands_[cm⁻¹,km/mol]": [[853, 273], [1028, 422], [2972, 330], [2981, 272], [3015, 303]], "atoms_Å": "Si 0.000 0.000 0.000; C -0.014 -1.964 1.916; N -0.373 -0.615 1.554; C -0.716 0.203 2.687; H -0.842 -2.465 2.434; H 0.228 -2.546 1.027; H 0.856 -1.990 2.588; H -0.939 1.221 2.368; H 0.101 0.248 3.422; H -1.597 -0.193 3.209; C -0.575 2.556 -0.917; N -1.005 1.373 -0.218; C -2.427 1.328 0.008; H -1.030 2.639 -1.914; H 0.508 2.550 -1.041; H -0.846 3.462 -0.358; H -2.698 0.423 0.553; H -2.996 1.345 -0.933; H -2.762 2.188 0.603; C 2.335 0.350 -1.479; N 1.649 0.388 -0.214; C 2.390 1.050 0.827; H 1.742 -0.191 -2.214; H 3.302 -0.160 -1.382; H 2.538 1.359 -1.871; H 3.368 0.575 0.976; H 1.850 1.001 1.774; H 2.573 2.111 0.600; O -0.245 -1.196 -1.117; H -1.152 -1.335 -1.383"}}, {"species": "propene", "name": "propene", "formula": "C3H6", "smiles": "C=CC", "spin": "singlet"}], "run_times": ["search over shapes, conformers and spins, with the learned potential OrbMol-v2, 3 runs (9 to 39 atoms): 18 to 334 s each on 4 vCPUs (AMD EPYC).", "PBE0-D3(BJ) relaxations and vibrations, in the DFT code, 2 runs (30 to 39 atoms): 81 to 293 s each on 16 vCPUs (AMD EPYC).", "single points in four functionals, with PBE0's charges and bond orders, in the DFT code, 3 runs (30 to 39 atoms): 73 to 255 s each on 16 vCPUs (AMD EPYC).", "PBE0-D3(BJ) relaxations and vibrations, in the DFT code (9 atoms): 12 s on 4 vCPUs (AMD EPYC).", "single points in four functionals, with PBE0's charges and bond orders, in the DFT code (9 atoms): 27 s on 4 vCPUs (AMD EPYC).", "CCSD(T) in a triple-zeta basis, and MP2 in a quadruple-zeta one, in the DFT code, 3 runs (30 to 39 atoms): 38 to 84 s each on one H200.", "CCSD(T) in a triple-zeta basis, and MP2 in a quadruple-zeta one, in the DFT code (9 atoms): 7 s on 8 vCPUs (AMD EPYC).", "search for the saddle point, with the learned potential OrbMol-v2 (39 atoms): 1,544 s on 4 vCPUs (AMD EPYC).", "PBE0-D3(BJ) saddle search and vibrations, in the DFT code (39 atoms): 362 s on 16 vCPUs (AMD EPYC)."]}